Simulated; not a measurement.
{"formula": "Ba3Zn2Ge2", "space_group": "C2/m", "property": "plasma frequency and Fermi velocity", "method": {"name": "r²SCAN", "program": "The DFT code and BoltzTraP2 26.3.1", "known_error": "In our tests on 28 metals, its plasma frequencies missed the measured ones by 13% in the median and were mostly too high, most of all in the magnets Fe and FeSn, at 1.7 and 2.6 times the measured."}, "notes": ["BoltzTraP2 interpolated the bands from 741 irreducible k-points. The sums over the Fermi surface are at 300 K, without spin–orbit coupling. The plasma frequency is Drude's, unscreened. All electrons are taken to have one mean free path λ, which isn't calculated. Correlations that make electrons heavier are left out."], "structure": {"cell": {"a": 12.253, "b": 4.939, "c": 7.824, "beta": 112.59}, "sites": [["Ba", "2a", 0, 0, 0], ["Ba", "4i", 0.1735, 0, 0.6206], ["Zn", "4i", 0.305, 0, 0.0771], ["Ge", "4i", 0.4852, 0, 0.6593]], "relaxed_in": "r²SCAN", "starting_structure": "a calculated one from the Alexandria database"}, "values": {"plasma_frequency_eV": 1.93, "rms_fermi_velocity_1e5_m_per_s": 2.95, "resistivity_times_mean_free_path_1e-16_ohm_m2": 43.8, "lowest_plasma_frequency_eV": 1.47, "highest_plasma_frequency_eV": 2.28, "resistivity_times_mean_free_path_along_best_axis_1e-16_ohm_m2": 32.3, "resistivity_times_mean_free_path_along_worst_axis_1e-16_ohm_m2": 61.9}, "ground_state": {"method": "r²SCAN", "program": "dft", "energy_above_hull_meV_per_atom": 88, "magnetic_order": "none"}, "notes_on_the_results": {"notes": ["The plasma frequency is 2.28 eV at 25° from the normal to the ab plane, 1.94 along b and 1.47 along [10−1], with a root mean square of 1.93. On their own k-mesh, these sums have 0.51 states per eV and atom at the Fermi level.", "The resistivity times λ is 32.3 × 10⁻¹⁶ Ω m² at 23° from the normal to the ab plane, 46.9 along b and 61.9 at 2° from [10−1], with a harmonic mean of 43.8."]}, "run_times": {"this_property": ["r²SCAN single point with band energies, 5 runs (7 atoms, 240 k-points): from 9 s (bands at 109 k-points) to 20 s (bands at 741 k-points) on 16 vCPUs (AMD EPYC), summing to 72 s.", "BoltzTraP2, band interpolation and Boltzmann transport, 3 runs (7 atoms, 5 bands): from 3 s (109 irreducible k-points) to 4 s (741 irreducible k-points) on 4 vCPUs (AMD EPYC), summing to 10 s.", "Together these used 20 vCPU-minutes."]}}